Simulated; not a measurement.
{"formula": "CeCr4S8", "space_group": "R-3m", "property": "Bader charges", "method": {"name": "r²SCAN, with Bader's analysis of the density", "program": "our DFT code", "known_error": "In our tests on over 100 crystals, our DFT code's and VASP's mean charges of an element differed by 0.01 e in the median, and by about 0.3 e at most, in perchlorates, where our DFT code's match a calculation with all the electrons."}, "notes": ["Sites are numbered by element in the order of the structure's list, and are given only where an element's atoms differ by 0.05 e or more.", "A Bader charge is not an oxidation state: in a salt it's usually smaller, and in an alloy it also counts how the atoms share the space.", "Our own script averages the atoms' charges, and gives any maximum of the density on a bond between two like atoms of a non-metal or metalloid to those atoms.", "The remaining notes are on the crystal's structure and ground state.", "r²SCAN leaves the 4f electron of trivalent Ce at the Fermi level, which can make an insulator a metal. A partly filled 4f shell has several states in r²SCAN, and a calculation can end in one that is up to 0.1 eV per atom above the lowest.", "Beside the open 4f shell of trivalent Ce, Eu or Yb, the gap in r²SCAN usually opens at the 4f levels, and was 4 to 8 times too narrow in our tests on five oxides.", "r²SCAN can choose the wrong magnetic order, or give one to a crystal that really has none."], "structure": {"cell": {"a": 6.956, "c": 18.807}, "sites": [["Ce", "3a", 0, 0, 0], ["Cr", "3b", 0, 0, 0.5], ["Cr", "9d", 0.5, 0, 0.5], ["S", "6c", 0, 0, 0.2359], ["S", "18h", 0.1641, 0.8359, 0.5711]], "relaxed_in": "r²SCAN", "starting_structure": "a calculated one from the Alexandria database"}, "values": {"mean_charges_e": {"Ce": 1.98, "Cr": 1.41, "S": -0.95}, "charges_of_unlike_sites_e": {"Cr1": 1.45, "Cr2": 1.39}, "mean_basin_volumes_Å3": {"Ce": 18.9, "Cr": 9.5, "S": 25.7}}, "ground_state": {"method": "r²SCAN", "program": "our DFT code", "energy_above_hull_meV_per_atom": 43, "magnetic_order": "ferrimagnetic", "kind_of_order_is_decided_in_this_method": false}, "run_times": {"this_property": ["Our DFT code, r²SCAN single point with Bader charges (13 atoms, 200 k-points, spin-polarised): 29 s on 16 vCPUs (Intel Xeon)."]}}